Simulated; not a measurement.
{"property": "XPS core-level shifts at a defect", "host": "Hf₀.₅Zr₀.₅O₂ in hafnia's polar orthorhombic form, with Hf and Zr in alternate (001) planes", "formula": "HfZrO4", "space_group": "Pc", "defect": "Mg on a site of Hf next to a vacancy of O", "symbol": "Mg_Hf–v_O(-2)", "charge": -2, "series": ["Core-level shifts of Mg in Hf₀.₅Zr₀.₅O₂ in hafnia's polar orthorhombic form, with Hf and Zr in alternate (001) planes", "Core-level shifts of the host's atoms around a guest on a site of Hf next to a vacancy of O in Hf₀.₅Zr₀.₅O₂ in hafnia's polar orthorhombic form, with Hf and Zr in alternate (001) planes"], "method": "Every value is calculated by DFT, and not measured, in the plane-wave PAW program VASP 6.6.1. The cell has 144 sites, on a lattice from r²SCAN in our DFT code, with one mean-value k-point, a cutoff of 410 eV and the PAW files Hf_sv_GW, Mg_GW, O and Zr_sv. The start is the lowest state of this charge in an earlier search of many sites, shapes and spins, in r²SCAN and HSE06. Its relaxation is in the meta-GGA r²SCAN, as a closed shell. That state's bonds, charges and core levels are used to choose at most three atoms, within 5.5 Å of the defect. On that structure, r²SCAN, the screened hybrid HSE06 and the GGA PBEsol give each one's binding energy as the difference of two total energies (ΔSCF), without and with a whole core hole. Its electron leaves the cell, the valence electrons relax, and the atoms and the other core electrons are held. The hole has no spin, and there is no spin–orbit coupling. Such an energy holds a constant of the PAW file, so only its shift is given, from a reference in the same supercell. Our own code aligns each cell with the perfect one by its far atoms' core levels, and takes out the potential of a charged defect's images, as Kumagai and Oba's point charges (Phys. Rev. B 89, 195205) in the crystal's calculated static permittivity. Bader charges are from critic2, with the smooth valence density summed in the whole density's basins, so they can differ from all-electron ones. The warm-ups start from neutral atoms' density, which in a charged cell draws a harmless warning from VASP's mixer (BRMIX).", "definitions": "A positive shift is to a higher binding energy. It's that between two peaks of one sample, with one Fermi level, in the limit of few defects. A defect that moves the Fermi level also moves all the peaks together, which isn't counted. A charged defect's own potential is counted, with no screening by free carriers or by a nearby defect of the other sign. The initial-state part is from the Kohn–Sham core level in the ground state, and the screening part is the rest, which is negative where the electrons screen the hole better than at the reference. The final state is the one that an SCF with a closed shell reached, and there are no satellites, widths or intensities. Few atoms lie beside a dilute defect, so a shift doesn't show that its peak could be seen. A small v is a vacancy.", "lab_check": "This method missed its lab check, whose mark was a mean miss of 25%. On 36 shifts of a host's atom with one or two known bonds changed, r²SCAN's mean miss was 0.63 eV, or 56% of the measured shifts' mean size (59% in HSE06 and 52% in PBEsol). Of the 34 that were measured at 0.3 eV or more, it gave 33 the right sign and 1 almost no shift, but it gave the smaller shift of Si–H in silicon the wrong sign. All are lines of O, C, Si, Ge or As, so no metal's line was checked, and none was measured at a lone defect in a bulk crystal. They are of the same bond at a surface, at an interface or in a film, where its strain, screening and charge differ. Our shift was too large in 13 of the 14 where our defect was charged (mostly O–H), and too small in 15 of the 22 where it was neutral. On 6 shifts between two forms of a guest, mostly in heavily doped or implanted samples, r²SCAN's mean miss was 2.55 eV (89%), with every sign right. Most of that miss is from two shifts in SiO₂ between forms of opposite charge, which it made about 2.5 times too large.", "known_error": "In our tests in r²SCAN, a cell about twice as large moved 35 shifts at 16 charged defects by a mean 0.02 eV (1.5% of their mean size) and at most 0.08, and 12 shifts at 6 neutral ones by a mean 0.04 eV (6%) and at most 0.15, at a deep defect in silicon. A cutoff of 600 eV with harder PAW files for the light elements moved 20 shifts by a mean 0.01 eV (0.7%). Like atoms' core levels in the perfect cells differ by up to 0.04 eV, and mostly by under 0.01, so a shift of under 0.1 eV means little. Searching 61 defects again, with three times the random moves, found a lower state at 7 of their 183 stable charges (4%).", "notes": ["Any electrons in the empty site are counted in its neighbours' Bader charges, and can be shared out unevenly among like atoms, so only their sum is reliable.", "In our test on one pair of gas molecules, the frozen core of this PAW file for Mg made the Mg 2p shift 13% larger than all-electron ΔSCF's in PySCF.", "In our tests on a few gas molecules, this PAW file for Hf, with its frozen core, made Hf 4f shifts from the HfO₂ molecule's line about 0.3 eV (19%) larger than all-electron ΔSCF's in PySCF."], "lines": [{"line": "Mg 2p", "atom": "Mg1", "which": "the defect's own Mg", "neighbours_in_r²SCAN": "6 O at 2.05 to 2.22 Å", "Bader_charge_in_r²SCAN_e": 1.7, "against": "the line of Mg_Hf(-2) in the same crystal", "shift_eV": {"r²SCAN": -0.3, "HSE06": -0.31, "PBEsol": -0.3}, "agreement_between_methods": "The three methods agree on the sign. They span 0.01 eV, or 3% of their mean size.", "parts_in_r²SCAN_eV": {"initial_state": -0.19, "screening": -0.11}, "alignment_and_images_included_in_r²SCAN_eV": -0.04, "reference_sites_in_r²SCAN": [{"neighbours": "7 O at 2.06 to 2.52 Å", "Bader_charge_e": 1.71}]}, {"line": "O 1s", "atom": "O10", "which": "the O whose bonds the defect changes most, or one of several such, which is on or near a site of its own, 2.2 Å from the nearest part of the defect", "neighbours_in_r²SCAN": "2 Zr at 2.06 to 2.22 Å, 1 Hf at 2.21 Å and 1 Mg at 2.22 Å", "Bader_charge_in_r²SCAN_e": -1.39, "against": "the line of O on the same kind of site in the perfect crystal", "shift_eV": {"r²SCAN": -0.74, "HSE06": -0.8, "PBEsol": -0.72}, "shift_from_the_mean_line_of_all_its_sites_eV": {"r²SCAN": -0.51, "HSE06": -0.55, "PBEsol": -0.49}, "agreement_between_methods": "The three methods agree on the sign. They span 0.08 eV, or 11% of their mean size.", "parts_in_r²SCAN_eV": {"initial_state": -0.69, "screening": -0.05}, "alignment_and_images_included_in_r²SCAN_eV": -0.41, "reference_sites_in_r²SCAN": [{"share": 0.25, "neighbours": "2 Hf at 2.12 to 2.24 Å and 2 Zr at 2.15 to 2.26 Å", "Bader_charge_e": -1.34, "shift_from_the_mean_eV": 0.21}, {"is_this_atom's": true, "share": 0.25, "neighbours": "2 Hf at 2.13 to 2.25 Å and 2 Zr at 2.13 to 2.26 Å", "Bader_charge_e": -1.34, "shift_from_the_mean_eV": 0.23}, {"share": 0.25, "neighbours": "2 Hf at 2.04 to 2.13 Å and 1 Zr at 2.17 Å", "Bader_charge_e": -1.32, "shift_from_the_mean_eV": -0.22}, {"share": 0.25, "neighbours": "2 Zr at 2.04 to 2.16 Å and 1 Hf at 2.13 Å", "Bader_charge_e": -1.32, "shift_from_the_mean_eV": -0.22}]}, {"line": "Hf 4f", "atom": "Hf5", "which": "the Hf whose bonds the defect changes most, or one of several such, which is on or near a site of its own, 2.1 Å from the nearest part of the defect", "neighbours_in_r²SCAN": "6 O at 2.06 to 2.21 Å", "Bader_charge_in_r²SCAN_e": 2.13, "against": "the line of Hf in the perfect crystal", "shift_eV": {"r²SCAN": -1.21, "HSE06": -1.26, "PBEsol": -1.05}, "agreement_between_methods": "The three methods agree on the sign. They span 0.21 eV, or 18% of their mean size.", "parts_in_r²SCAN_eV": {"initial_state": -0.75, "screening": -0.46}, "alignment_and_images_included_in_r²SCAN_eV": -0.41, "reference_sites_in_r²SCAN": [{"neighbours": "7 O at 2.04 to 2.25 Å", "Bader_charge_e": 2.66}]}], "structure_in_r²SCAN": {"shape": "One Mg lies on a 7-fold site of Hf, with 6 O at 2.05 to 2.22 Å. A 4-fold site of O is empty, 2.43 Å from the Mg. The empty site of O is of kind 2 of 4, which has 2 Hf at 2.13 to 2.25 Å and 2 Zr at 2.13 to 2.26 Å in the perfect crystal.", "largest_force_eV_per_Å": 0.02, "triplet_above_the_closed_shell_at_this_structure_and_k_point_eV": 1.14, "nearest_and_most_shifted_atoms": {"columns": "atom, x, y and z (Å from the defect's middle), Bader charge (e), and initial-state shift (eV; Hf 4f, Mg 2p, O 1s and Zr 3d) from its own site in the perfect crystal, or for one of the defect's own atoms from its reference", "rows": ["Mg1 0.839 0.545 0.693 +1.70 -0.19", "O2 -0.201 2.075 -0.201 -1.37 -0.66", "Zr3 -2.173 0.395 -1.954 +2.28 -0.67", "O4 1.286 1.453 2.506 -1.34 -0.62", "Hf5 -1.900 -1.874 0.502 +2.13 -0.75", "O6 -0.682 -0.521 1.701 -1.39 -0.63", "O7 2.490 1.521 -0.202 -1.34 -0.66", "Zr8 0.420 -1.886 -1.892 +2.38 -0.84", "O9 2.012 -0.931 1.858 -1.35 -0.59", "O10 1.776 -0.912 -0.694 -1.39 -0.69", "O11 -0.617 -0.513 -3.167 -1.36 -0.11", "O12 -0.163 -2.902 -0.114 -1.34 -0.15", "O13 -3.478 -0.926 -0.685 -1.35 -0.19", "O14 -2.774 1.415 -0.114 -1.33 -0.26", "O15 -1.355 -2.958 -2.763 -1.33 -0.34", "O16 -1.382 2.172 2.407 -1.32 -0.25"]}, "references": {"Mg_Hf(-2)": "One Mg lies on a 7-fold site of Hf, with 7 O at 2.06 to 2.52 Å."}, "primitive_cell_Å": ["0.0000 5.0511 0.0000", "-0.0077 0.0000 5.0781", "5.2654 0.0000 -0.0080"], "supercell_matrix": [[-2, 1, -1], [1, -2, -1], [-1, -2, 1]], "nearest_image_Å": 12.5}, "run_times": ["r²SCAN relaxation in VASP, with core levels and a triplet's single point, 2 runs (143 to 144 atoms): 909 to 1,194 s each on 16 vCPUs (AMD EPYC).", "r²SCAN relaxation of the perfect cell in VASP, with core levels (144 atoms): 748 s on 16 vCPUs (AMD EPYC).", "r²SCAN single point in VASP, and its Bader charges in critic2, 3 runs (143 to 144 atoms): 228 to 265 s each on 16 vCPUs (AMD EPYC).", "r²SCAN single points without a core hole and with each, in VASP, from a semilocal warm-up, 4 runs (143 to 144 atoms): 438 to 1,071 s each on 16 vCPUs (AMD EPYC).", "HSE06 single point without a core hole, in VASP, from a semilocal warm-up, 3 runs (143 to 144 atoms): 1,229 to 1,480 s each on 16 vCPUs (AMD EPYC).", "HSE06 single point with a core hole, in VASP, from a semilocal warm-up, 9 runs (143 to 144 atoms): 953 to 2,092 s each on 16 vCPUs (AMD EPYC, Intel Xeon).", "PBEsol single points without a core hole and with each, in VASP, from a semilocal warm-up, 4 runs (143 to 144 atoms): 208 to 459 s each on 16 vCPUs (AMD EPYC).", "PBEsol single point without a core hole, in VASP, from a semilocal warm-up (144 atoms): 122 s on 16 vCPUs (AMD EPYC)."]}